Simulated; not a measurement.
{"formula": "KPb2Cl5", "space_group": "P2_1/c", "property": "refractive index and optical absorption", "method": {"name": "r²SCAN with spin–orbit coupling, by independent particles, with the shift that would give HSE06's gap without the coupling, and without excitons, local fields or phonons", "program": "dft", "known_error": "In our tests it missed 15 measured gaps of compounds of Tl, Pb or Bi by 0.4 eV on average, mostly too low, and eight refractive indices were 4% too high."}, "notes": ["Each transition is smeared by 0.1 eV, which limits how well an onset is placed.", "In our tests on five halides of Tl or Pb, HSE06's gap with the coupling was 0.4 to 1.0 eV narrower than the measured one.", "The remaining notes are on the crystal's structure and ground state.", "Without spin–orbit coupling, the gap in r²SCAN+rVV10 of a halide of Tl or Pb is typically about 10% too narrow.", "With spin–orbit coupling a gap in r²SCAN+rVV10 is usually too narrow, so it needn't be nearer the real one than the gap without."], "caution": "The crystal's structure or ground state is in some doubt; see the notes after the results.", "values": {"refractive_index_at_long_wavelengths": 2.06, "electronic_permittivity": 4.24, "refractive_index_at_589_nm": 2.14, "refractive_index_at_589_nm_by_polarisation": {"along b": 2.13, "at 25° from c": 2.14, "at 25° from a": 2.15}, "birefringence_at_long_wavelengths": 0.019, "birefringence_at_589_nm": 0.02, "abbe_number": 18, "onset_of_direct_absorption_at_1_per_μm_eV": 4.03, "onset_above_band_gap_eV": 0.1, "onset_of_direct_absorption_at_10_per_μm_eV": 4.2, "direct_absorption_at_589_nm_per_μm": 0, "efficiency_of_an_ideal_solar_cell_0.5_μm_thick_by_direct_absorption_percent": 0.0}, "structure": {"cell": {"a": 8.81, "b": 7.871, "c": 12.41, "beta": 89.99}, "sites": [["K", "4e", 0.0088, 0.0514, 0.3302], ["Pb", "4e", 0.2449, 0.5689, 0.4931], ["Pb", "4e", 0.5066, 0.0122, 0.3248], ["Cl", "4e", 0.0423, 0.1787, 0.0843], ["Cl", "4e", 0.2637, 0.689, 0.7223], ["Cl", "4e", 0.2701, 0.1559, 0.8113], ["Cl", "4e", 0.2747, 0.5386, 0.9988], ["Cl", "4e", 0.4571, 0.167, 0.0978]], "relaxed_in": "r²SCAN+rVV10", "starting_structure": "a measured one from the Crystallography Open Database"}, "ground_state": {"method": "r²SCAN+rVV10", "program": "dft", "energy_above_hull_meV_per_atom": 0, "magnetic_order": "none"}, "notes_on_the_results": {"notes": ["Every transition is moved up by 0.54 eV, which without the coupling would make the least direct gap 4.73 eV, as in HSE06. The coupling narrows r²SCAN's least direct gap by 0.70 eV, to 3.49 eV, which the shift makes 4.03 eV. It narrows r²SCAN's band gap by 0.67 eV, and the same change turns the 4.59 eV in HSE06 into 3.92 eV.", "Up to 11 eV, the mean ε₂, smoothed by 0.1 eV, has peaks of 5.1 at 5.1 eV and 6.4 at 7.1 eV.", "Without the coupling, by the same functional and shift, absorption would reach 1 per μm at 4.74 eV, which is 0.15 eV above its band gap of 4.59 eV; the index at 589 nm would be 2.08; the Abbe number would be 23.2; a film's efficiency would be 0.0%.", "The remaining notes are on the crystal's structure and ground state.", "The crystal's relaxation moved far from the starting structure.", "The ground state's band edges weren't searched for again with spin–orbit coupling, so its gap with that may be too wide."]}, "run_times": {"this_property": ["r²SCAN single point, 2 runs (32 atoms): 10 s (18 k-points) and 15 s (48 k-points) on 16 vCPUs (AMD EPYC).", "r²SCAN single point with band energies, 3 runs (32 atoms, 18 k-points): from 22 s (bands at 44 k-points) to 33 s (bands at 59 k-points) on 16 vCPUs (AMD EPYC), summing to 86 s.", "HSE06 single point with band energies (32 atoms, 8 k-points, bands at 6 k-points): 39 s on 32 vCPUs (AMD EPYC).", "r²SCAN+SOC single point with band energies (32 atoms, 18 k-points, with a search for the band edges over many further k-points): 53 s on 16 vCPUs (Intel Xeon).", "r²SCAN+SOC single point with independent-particle optics (32 atoms, 18 k-points, 144-point k-mesh for the optics, 596 bands): 9.8 min on 16 vCPUs (AMD EPYC).", "r²SCAN single point with independent-particle optics, 2 runs (32 atoms, 298 bands): 56 s (24 k-points, 12-point k-mesh for the optics, k·p interpolation between the k-points) and 97 s (18 k-points, 144-point k-mesh for the optics) on 16 vCPUs (AMD EPYC).", "Together these used 4.4 vCPU-hours."]}}